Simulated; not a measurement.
{"film": "amorphous In–Ga–Zn oxide (In:Ga:Zn = 2:1:3)", "defect": "one added H", "method": "Plane-wave PAW DFT in VASP 6.6.1, with the potentials In_d, Ga_d_GW, Zn, O and H, at 450 eV, in a periodic amorphous cell of about 72 metal atoms, made self-consistent at the one k-point (¼, ¼, ¼). Each run begins with a rough one in PBEsol, which in a charged cell gives a BRMIX warning, as it starts from neutral atoms. Every run is a single point at a structure that r²SCAN relaxed in our DFT code, in a cell that a learned potential had quenched. A defect's structure is a minimum from a search about one site. It needn't be the lowest there, nor its charge the stable one. The cell has one defect for about 100 O, and a uniform background cancels any charge. Its O are matched to the perfect film's by the least movement, which also names any vacant site, and a distance from the defect is from the nearest of that site and its H. r²SCAN and LAK are meta-GGAs, and HSE06 is a screened hybrid. A shift is a core electron's binding energy, as XPS sees it, less its element's mean in the perfect cell. An initial-state shift has no hole, and is that of the depth of r²SCAN's 1s level, for the metals too. A shift with the hole comes from the cost in total energy of taking an electron from one atom's O 1s, In 3d, Ga 2p or Zn 2p shell and out of the cell, while the valence electrons relax, without spin, and the atoms and the other core electrons are held. That cost less the 1s level's depth is set against its mean over eight O, or two atoms of that metal, drawn at random from the perfect cell, and the difference is added to the initial-state shift. A defect's cell is aligned with the perfect one on the levels of the half of the atoms that lie furthest from the defect. The atoms described are any hydroxyl's O, the nearest metal to any H on metal and, where electrons are trapped, the nearby metal or pair of metals whose spheres gain most s electrons in r²SCAN. Beside an H, those must also match the metals that hold the electrons in our DFT code. If that leaves no O or no metal, the most changed one is added, which is that within 4 Å whose 1s level the defect moves most, up or down. In, Ga and Zn count as bonded to O within 2.65, 2.35 and 2.5 Å, and to H within 2.45, 2.2 and 2.25, and H to O within 1.3.", "film's_making": "The film is modelled by 7 cubic, periodic and stoichiometric cells of 162 atoms, with no surface and no hydrogen of their own. A learned potential cooled each from a melt, at 10 K/ps from 1,900 to 700 K, at no pressure. 3 more of this film's cells were dropped for beginning to crystallise. r²SCAN relaxed the cells to zero pressure, though a cube keeps a shear stress of about 1 GPa, and aged them: it put a vacancy (neutral, and +2) or a proton at each O, or a hydride beside each metal atom, relaxed, undid that and relaxed again, and kept any form that was over 0.04 eV lower with no O–O or metal–metal bond. A wider search can still find lower ones. A sputtered or ALD film isn't made so, and its structure may differ.", "known_errors": "An initial-state shift can have the wrong sign beside a defect: in our first 450 or so defects, r²SCAN's hole added 0.4 to 1.0 eV at a hydroxyl, and took 0.3 to 1.0 eV from a metal with trapped electrons, 0.2 ± 0.1 from a hydride's metal and 0.1 ± 0.2 from an O beside a vacancy. Beside a charged defect that was alone, with no free carriers, the shifts would be roughly 0.2 eV higher for each positive charge and lower for each negative one, which can be 100% of them, and that isn't added. The few drawn atoms leave the zero of the shifts with a hole unsure by about 0.04 eV, or 8% of a shift of 0.5 eV. In five defects' cells, a cutoff of 600 eV or four k-points moved r²SCAN's shifts by at most 0.01 eV, or 2% of their mean size. Between gases, such shifts were within about 5% of those of PySCF with all electrons, though each metal had only two or three gases. No larger cell was tried, and no second code has repeated a film.", "lab_check": "Against hydroxyls' measured O 1s shifts in eight crystalline hydroxides and oxyhydroxides, r²SCAN's were 14% (0.16 eV) off on average, mostly too small, which passes our bar of 25%. LAK's and HSE06's were 12% off. In amorphous InGaZnO₄, ZnGa₂O₄ and ZnAl₂O₄, seven separations of O 1s from a metal's line, less the same in that metal's own oxide, were 92% (0.23 eV) off in r²SCAN, which misses that bar, though the sources themselves scatter by 0.1 to 0.3 eV. The shifts of metal–metal bonds in GaSe and InSe had the right sign and were 33% too small, but are too few for a test. No shift at a vacancy or a hydride was checked.", "series": "XPS shifts: added H atoms in amorphous In–Ga–Zn oxide (In:Ga:Zn = 2:1:3)", "cell": {"name": "cell 5, site 88", "atoms_with_no_defect": "In24 Ga12 Zn36 O90", "side_Å": 12.71, "film's_density_g/cm³": 6.06}, "charge": "+1", "hydrogen_is": "a hydroxyl", "atoms_within_4_Å_of_the_defect_or_described_below,_by_their_numbers_in_this_cell,_xyz_in_Å": "H 162: 0.00 0.00 0.00; O 127: 0.64 -0.69 0.27; O 92: -1.32 1.54 -0.64; Zn 57: 2.12 -0.44 -1.13; In 19: -0.75 -2.36 0.97; In 0: 0.86 -0.04 2.55; O 160: -1.11 -0.80 2.45; O 125: 0.67 1.90 2.03; Zn 61: -0.81 2.58 1.05; O 88: -1.51 -2.39 -0.92; Zn 62: -0.17 -2.07 -2.20; O 124: 2.69 1.37 -1.00; Ga 25: -3.14 1.09 -0.69; O 119: 1.65 -1.37 -2.69; In 21: -0.86 2.45 -2.57; O 108: 0.96 1.67 -3.22; O 98: 2.72 -1.04 2.48; O 115: 1.15 -3.51 0.99; O 114: 3.79 -1.01 -0.20; O 151: -1.01 -1.05 -3.67; Zn 67: 0.78 -0.11 -3.89; O 94: -3.75 0.85 1.02", "atoms": [{"line": "O 1s of atom 127", "is": "a hydroxyl's O", "neighbours_(and_how_many_O_each_metal_has)": "Zn at 2.06 Å (4 O), In at 2.28 Å (5 O), In at 2.38 Å (5 O); H at 0.981 Å", "from_the_defect_Å": 0.98, "in_the_perfect_film": "Zn at 1.98 Å (4 O), In at 2.15 Å (5 O), In at 2.20 Å (5 O), In at 2.27 Å (6 O)", "moved_from_there_Å": 0.64, "initial-state_shift_in_r²SCAN_eV": 0.95, "of_which_the_change_from_the_perfect_film_eV": 1.1, "shift_with_the_hole_eV": {"r²SCAN": 1.48, "LAK": 1.63, "HSE06": 1.53}}, {"line": "In 3d of atom 19", "is": "the most changed metal within 4 Å", "neighbours": "O at 2.02, 2.03, 2.18, 2.22 and 2.28 Å; nearest metal In at 3.23 Å", "from_the_defect_Å": 2.66, "in_the_perfect_film": "O at 2.04, 2.04, 2.15, 2.20 and 2.26 Å; nearest metal In at 3.16 Å", "moved_from_there_Å": 0.07, "initial-state_shift_in_r²SCAN_eV": 0.06, "of_which_the_change_from_the_perfect_film_eV": 0.3, "shift_with_the_hole_eV": {"r²SCAN": 0.07, "LAK": 0.06, "HSE06": 0.11}}], "other_atoms_within_4_Å": {"columns": "the atom (and its neighbours), its distance from the defect in Å, its initial-state shift in r²SCAN, and the change in that from the perfect film, in eV", "rows": ["O 92 (InGaZn) 2.13 0.22 0.26", "Zn 57 (4 O) 2.45 -0.10 0.20", "In 0 (5 O) 2.69 -0.20 0.30", "O 160 (In4) 2.80 -0.04 0.20", "O 125 (InZn2) 2.86 -0.46 0.11", "Zn 61 (4 O) 2.90 -0.03 0.12", "O 88 (InZn2) 2.97 -0.19 0.09", "Zn 62 (4 O) 3.02 -0.03 0.07", "O 124 (InGaZn) 3.18 -0.10 0.24", "Ga 25 (4 O) 3.39 0.08 0.08", "O 119 (Zn4) 3.44 -0.21 0.10", "In 21 (5 O) 3.66 0.03 0.14", "O 108 (InGaZn) 3.76 0.22 0.27", "O 98 (In2Ga) 3.82 -0.04 0.36", "O 115 (In2GaZn) 3.82 1.02 0.55", "O 114 (In2Zn2) 3.93 0.18 0.37", "O 151 (Zn4) 3.95 -0.09 0.04", "Zn 67 (4 O) 3.97 -0.42 0.12", "O 94 (InGaZn) 3.98 0.10 0.04"]}, "initial-state_shifts_in_r²SCAN_of_the_cell's_89_O_other_than_a_hydroxyl's": {"mean_change_from_the_perfect_film_of_the_12_within_4_Å_eV": 0.22, "greatest_eV": {"here": 1.02, "at_the_same_sites_in_the_perfect_film": 0.69}, "number_over_+0.8_eV": {"here": 2, "at_the_same_sites_in_the_perfect_film": 0}}, "rough_addition_to_the_shifts_beside_the_defect_if_it_were_alone,_with_no_background_or_free_carriers,_as_a_point_charge_in_the_film's_calculated_static_permittivity_eV": 0.18, "mean_seconds_for_one_hole_on_16_vCPUs,_with_the_last_two_starting_from_r²SCAN's_orbitals": {"the start in PBEsol": 324, "r²SCAN": 502, "LAK": 554, "HSE06": 2854}, "run_times": ["r²SCAN ground state, with core levels and field gradients, in VASP, 2 runs (162 to 163 atoms): 600 to 735 s each on 16 vCPUs (AMD EPYC, Intel Xeon).", "single points with a core hole in r²SCAN, then LAK, then HSE06, in VASP, 2 runs (163 atoms): 3,901 to 4,570 s each on 16 vCPUs (Intel Xeon).", "LAK ground state, with core levels and field gradients, in VASP (163 atoms): 759 s on 16 vCPUs (AMD EPYC).", "HSE06 ground state, with core levels and field gradients, in VASP (163 atoms): 3,080 s on 16 vCPUs (AMD EPYC)."]}